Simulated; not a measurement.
{"formula": "LiCa3FeO6", "space_group": "R-3c", "property": "relaxed structure and formation energy", "method": {"name": "r²SCAN+U (U = 2.5 eV on Fe)", "program": "dft", "known_error": "On oxides and halides with a U in our tests, it missed measured formation enthalpies by 0.03 eV per atom and volumes by 1% on average. Its competing phases and elements may have used any of our builds. Put on one zero, their energies agreed within 0.13 meV per atom in nine of ten, but about one magnetic run in fifty ended in another state."}, "notes": ["A learned potential took the relaxation's first steps, and DFT finished it. No distortion of lower symmetry was looked for, except any that an order of spins or orbitals brings, so the crystal may be unstable against one.", "The hull is built from a list of measured and predicted phases of these elements, in the same method. Most of those were relaxed by a learned potential and then loosely by DFT, which in a few left the potential's cell as it was.", "The energies of the metals with a U, and of O₂, F₂ and Cl₂, each have a shift that is fitted to measured formation enthalpies.", "The formation energy is relative to bcc Li, fcc Ca, Fe's fitted energy and O₂'s fitted energy.", "Our list of phases has no other structure of this formula, so none was compared.", "In our tests on oxides, the gap in r²SCAN with a U missed measured ones by 0.5 eV on average, and was about as often too wide as too narrow.", "r²SCAN+U can choose the wrong magnetic order, or give one to a crystal that really has none."], "values": {"formation_energy_eV_per_atom": -2.547, "energy_above_hull_meV_per_atom": 0, "band_gap_eV": 1.67, "gap_is_direct": false, "least_direct_gap_eV": 1.78, "density_g_per_cm3": 3.73, "volume_Å3_per_atom": 11.28, "magnetic_order": "antiferromagnetic", "kind_of_order_is_decided_in_this_method": true, "net_moment_μB_per_formula_unit": 0.0, "dimensions_of_bonding": 3, "is_polar": false, "nearest_neighbours_Å": {"Fe–O": 1.86, "Li–O": 2.16, "Ca–O": 2.35}, "neighbours": {"Li": "6 O at 2.16 Å [distorted LiO₆ trigonal prism]", "Ca": "8 O at 2.35 to 2.60 Å", "Fe": "6 O at 1.86 Å [FeO₆ octahedron]", "O": "1 Fe at 1.86 Å, 1 Li at 2.16 Å and 4 Ca at 2.35 to 2.60 Å"}, "shortest_distances_of_other_pairs_Å": {"Li–Fe": 2.63, "Ca–Fe": 3.02, "Li–Ca": 3.26, "Ca–Ca": 3.39}, "lowest_mixture_of_other_formulas": [{"formula": "CaO", "space_group": "Fm-3m", "share_of_atoms": 0.364, "formation_energy_eV_per_atom": -3.293, "structure_is_from": "the Materials Project"}, {"formula": "LiFeO2", "space_group": "I4_1/amd", "share_of_atoms": 0.364, "formation_energy_eV_per_atom": -1.949, "structure_is_from": "the Materials Project"}, {"formula": "CaO2", "space_group": "C2/c", "share_of_atoms": 0.273, "formation_energy_eV_per_atom": -2.259, "structure_is_from": "OQMD"}], "energy_above_that_mixture_meV_per_atom": -25}, "structure": {"cell": {"a": 9.033, "c": 10.538}, "sites": [["Li", "6a", 0, 0, 0.25], ["Ca", "18e", 0.3611, 0, 0.25], ["Fe", "6b", 0, 0, 0], ["O", "36f", 0.0256, 0.1785, 0.3964]], "relaxed_in": "r²SCAN+U (U = 2.5 eV on Fe)", "before_relaxation": {"source": "a guess, made by putting other elements into another crystal's structure, and relaxing or resizing it with learned potentials", "space_group": "R-3c", "cell": {"a": 9.032, "c": 10.536}, "sites": [["Li", "6a", 0, 0, 0.25], ["Ca", "18e", 0.3621, 0, 0.25], ["Fe", "6b", 0, 0, 0], ["O", "36f", 0.0238, 0.1772, 0.3964]]}}, "notes_on_the_results": {"notes": ["Through its 6 O, Li shares faces with 2 Fe, edges with 9 Ca, and corners with 6 Ca. Through its 8 O, Ca shares faces with 4 Ca and 2 Fe, edges with 3 Li and 4 Ca, and corners with 2 Li, 4 Ca and 2 Fe. Through its 6 O, Fe shares faces with 2 Li and 6 Ca, and corners with 6 Ca.", "The relaxed crystal is itself among the listed phases, one built by analogy with a form of LiCa₃RuO₆.", "Occupations of the d shells' natural orbitals, out of 1 for each spin, with U = 2.5 eV on Fe: Fe, majority 1.00 × 3, 0.68 × 2 and minority 0.44 × 2, 0.22 × 2, 0.21.", "The band gap is indirect, from the zone-boundary point k = (0.5, 0.5, 0) to Γ. The least direct gap lies at the zone-boundary point k = (0.5, 0.5, 0). Here k is in the reciprocal axes of the conventional cell."]}, "run_times": {"relaxation_and_ground_state": ["The learned potential PET-OMat, first guess at the structure, which DFT may not use (22 atoms): 9 s on 4 vCPUs (AMD EPYC).", "r²SCAN+U single point, 5 runs (22 atoms, spin-polarised): from 8 s (4×4×4 k-mesh, light settings) to 11 s (54 k-points) on 4 vCPUs (AMD EPYC), summing to 49 s.", "r²SCAN+U single point, 12 runs (spin-polarised): from 6 s (22 atoms, 108 k-points, light settings) to 33 s (44 atoms, 54 k-points, light settings) on 16 vCPUs, summing to 3.2 min.", "r²SCAN+U relaxation (22 atoms, 54 k-points, spin-polarised, 5 steps): 9 s on 16 vCPUs (AMD EPYC).", "r²SCAN+U single point (22 atoms, 54 k-points, light settings): 7 s on 4 vCPUs (AMD EPYC).", "r²SCAN+U single point with band energies, 2 runs (22 atoms, 160 k-points, spin-polarised): 23 s (bands at 12 k-points) and 32 s (bands at 46 k-points) on 16 vCPUs (Intel Xeon).", "Together these used 73 vCPU-minutes."]}}